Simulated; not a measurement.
{"property": "XPS core-level shifts at a defect", "host": "monoclinic HfO₂", "formula": "HfO2", "space_group": "P2_1/c", "defect": "S on a site of O next to Sr on a site of Hf", "symbol": "S_O–Sr_Hf(0)", "charge": 0, "series": ["Core-level shifts of S in monoclinic HfO₂", "Core-level shifts of Sr in monoclinic HfO₂", "Core-level shifts of the host's atoms around a guest on a site of O next to Sr on a site of Hf in monoclinic HfO₂"], "method": "Every value is calculated by DFT, and not measured, in the plane-wave PAW program VASP 6.6.1. The cell has 144 sites, on a lattice from r²SCAN in our DFT code, with one mean-value k-point, a cutoff of 410 eV and the PAW files Hf_sv_GW, O, S_GW and Sr_sv. The start is the lowest state of this charge in an earlier search of many sites, shapes and spins, in r²SCAN and HSE06. Its relaxation is in the meta-GGA r²SCAN, as a closed shell. That state's bonds, charges and core levels are used to choose at most three atoms, within 5.5 Å of the defect. On that structure, r²SCAN, the screened hybrid HSE06 and the GGA PBEsol give each one's binding energy as the difference of two total energies (ΔSCF), without and with a whole core hole. Its electron leaves the cell, the valence electrons relax, and the atoms and the other core electrons are held. The hole has no spin, and there is no spin–orbit coupling. Such an energy holds a constant of the PAW file, so only its shift is given, from a reference in the same supercell. Our own code aligns each cell with the perfect one by its far atoms' core levels, and takes out the potential of a charged defect's images, as Kumagai and Oba's point charges (Phys. Rev. B 89, 195205) in the crystal's calculated static permittivity. Bader charges are from critic2, with the smooth valence density summed in the whole density's basins, so they can differ from all-electron ones. The warm-ups start from neutral atoms' density, which in a charged cell draws a harmless warning from VASP's mixer (BRMIX).", "definitions": "A positive shift is to a higher binding energy. It's that between two peaks of one sample, with one Fermi level, in the limit of few defects. A defect that moves the Fermi level also moves all the peaks together, which isn't counted. A charged defect's own potential is counted, with no screening by free carriers or by a nearby defect of the other sign. The initial-state part is from the Kohn–Sham core level in the ground state, and the screening part is the rest, which is negative where the electrons screen the hole better than at the reference. The final state is the one that an SCF with a closed shell reached, and there are no satellites, widths or intensities. Few atoms lie beside a dilute defect, so a shift doesn't show that its peak could be seen. A small v is a vacancy.", "lab_check": "This method missed its lab check, whose mark was a mean miss of 25%. On 36 shifts of a host's atom with one or two known bonds changed, r²SCAN's mean miss was 0.63 eV, or 56% of the measured shifts' mean size (59% in HSE06 and 52% in PBEsol). Of the 34 that were measured at 0.3 eV or more, it gave 33 the right sign and 1 almost no shift, but it gave the smaller shift of Si–H in silicon the wrong sign. All are lines of O, C, Si, Ge or As, so no metal's line was checked, and none was measured at a lone defect in a bulk crystal. They are of the same bond at a surface, at an interface or in a film, where its strain, screening and charge differ. Our shift was too large in 13 of the 14 where our defect was charged (mostly O–H), and too small in 15 of the 22 where it was neutral. On 6 shifts between two forms of a guest, mostly in heavily doped or implanted samples, r²SCAN's mean miss was 2.55 eV (89%), with every sign right. Most of that miss is from two shifts in SiO₂ between forms of opposite charge, which it made about 2.5 times too large.", "known_error": "In our tests in r²SCAN, a cell about twice as large moved 35 shifts at 16 charged defects by a mean 0.02 eV (1.5% of their mean size) and at most 0.08, and 12 shifts at 6 neutral ones by a mean 0.04 eV (6%) and at most 0.15, at a deep defect in silicon. A cutoff of 600 eV with harder PAW files for the light elements moved 20 shifts by a mean 0.01 eV (0.7%). Like atoms' core levels in the perfect cells differ by up to 0.04 eV, and mostly by under 0.01, so a shift of under 0.1 eV means little. Searching 61 defects again, with three times the random moves, found a lower state at 7 of their 183 stable charges (4%).", "notes": ["In our tests on a few gas molecules, the frozen core of this PAW file for S made S 2p shifts about 6% larger than all-electron ΔSCF's in PySCF."], "lines": [{"line": "S 2p", "atom": "S1", "which": "the defect's own S", "neighbours_in_r²SCAN": "1 O at 1.68 Å, 5 Hf at 2.42 to 3.25 Å and 1 Sr at 2.72 Å", "Bader_charge_in_r²SCAN_e": -0.11, "against": "the line of S_O(0) in the same crystal", "shift_eV": {"r²SCAN": 2.79, "HSE06": 2.88, "PBEsol": 2.62}, "agreement_between_methods": "The three methods agree on the sign. They span 0.26 eV, or 9% of their mean size.", "parts_in_r²SCAN_eV": {"initial_state": 2.7, "screening": 0.09}, "alignment_and_images_included_in_r²SCAN_eV": -0.03, "reference_sites_in_r²SCAN": [{"neighbours": "5 Hf at 2.37 to 3.18 Å and 8 O at 2.68 to 3.00 Å", "Bader_charge_e": -1.11}]}, {"line": "Sr 3d", "atom": "Sr2", "which": "the defect's own Sr", "neighbours_in_r²SCAN": "6 O at 2.26 to 2.48 Å and 1 S at 2.72 Å", "Bader_charge_in_r²SCAN_e": 1.56, "against": "the line of Sr_Hf(-2) in the same crystal", "shift_eV": {"r²SCAN": 1.06, "HSE06": 1.11, "PBEsol": 1.0}, "agreement_between_methods": "The three methods agree on the sign. They span 0.11 eV, or 10% of their mean size.", "parts_in_r²SCAN_eV": {"initial_state": 1.15, "screening": -0.09}, "alignment_and_images_included_in_r²SCAN_eV": 0.46, "reference_sites_in_r²SCAN": [{"neighbours": "7 O at 2.27 to 2.46 Å", "Bader_charge_e": 1.57}]}, {"line": "O 1s", "atom": "O11", "which": "the O whose bonds the defect changes most, or one of several such, which is on or near a site of its own, 2.5 Å from the nearest part of the defect", "neighbours_in_r²SCAN": "2 Hf at 1.99 to 2.02 Å and 1 Sr at 2.48 Å", "Bader_charge_in_r²SCAN_e": -1.28, "against": "the line of O on the same kind of site in the perfect crystal", "shift_eV": {"r²SCAN": -0.73, "HSE06": -0.76, "PBEsol": -0.68}, "shift_from_the_mean_line_of_all_its_sites_eV": {"r²SCAN": -0.98, "HSE06": -1.02, "PBEsol": -0.92}, "agreement_between_methods": "The three methods agree on the sign. They span 0.08 eV, or 11% of their mean size.", "parts_in_r²SCAN_eV": {"initial_state": -0.57, "screening": -0.16}, "alignment_and_images_included_in_r²SCAN_eV": 0.04, "reference_sites_in_r²SCAN": [{"share": 0.5, "neighbours": "4 Hf at 2.14 to 2.25 Å", "Bader_charge_e": -1.35, "shift_from_the_mean_eV": 0.24}, {"is_this_atom's": true, "share": 0.5, "neighbours": "3 Hf at 2.04 to 2.14 Å", "Bader_charge_e": -1.29, "shift_from_the_mean_eV": -0.24}]}], "structure_in_r²SCAN": {"shape": "One S lies between the sites, with 1 O at 1.68 Å, 3 Hf at 2.42 to 2.95 Å and 1 Sr at 2.72 Å. One Sr lies on a 7-fold site of Hf, with 6 O at 2.26 to 2.48 Å and 1 S at 2.72 Å. A 3-fold site of O is empty, 1.28 Å from the S and 2.14 Å from the Sr. Those two atoms are 2.72 Å apart. The empty site of O is of kind 2 of 2, which has 3 Hf at 2.04 to 2.14 Å in the perfect crystal.", "largest_force_eV_per_Å": 0.04, "triplet_above_the_closed_shell_at_this_structure_and_k_point_eV": 2.86, "nearest_and_most_shifted_atoms": {"columns": "atom, x, y and z (Å from the defect's middle), Bader charge (e), and initial-state shift (eV; Hf 4f, O 1s, S 2p and Sr 3d) from its own site in the perfect crystal, or for one of the defect's own atoms from its reference", "rows": ["S1 0.260 1.133 0.385 -0.11 +2.70", "Sr2 -0.718 -1.392 0.147 +1.56 +1.15", "O3 0.847 2.710 0.364 -1.22 +2.38", "Hf4 -0.325 0.993 -2.500 +2.60 +0.31", "O5 1.359 -2.230 0.454 -1.30 -0.53", "O6 -1.511 -2.887 -1.396 -1.34 -0.40", "O7 -1.953 -2.939 1.431 -1.33 -0.33", "Hf8 2.568 1.295 -0.309 +2.52 +0.28", "O9 -1.849 -0.097 -1.580 -1.35 -0.22", "O10 -2.442 -0.032 1.276 -1.35 -0.55", "O11 0.004 -0.750 2.426 -1.28 -0.57", "O12 1.508 1.920 -2.078 -1.31 +0.26", "O13 0.861 -0.599 -3.015 -1.32 +0.20", "O14 -1.813 2.481 1.380 -1.34 -0.15", "O15 -1.391 2.557 -1.286 -1.35 +0.06", "Hf16 -1.134 0.877 2.783 +2.62 -0.13", "O17 3.298 -0.223 -1.464 -1.34 +0.45", "O18 3.291 2.409 1.338 -1.35 +0.43", "O19 3.883 2.516 -1.280 -1.33 +0.38"]}, "references": {"S_O(0)": "One S lies 0.70 Å from a 3-fold site of O, with 4 Hf at 2.37 to 3.05 Å and 8 O at 2.68 to 3.00 Å. The site of O that holds S is of kind 2 of 2, which has 3 Hf at 2.04 to 2.14 Å in the perfect crystal.", "Sr_Hf(-2)": "One Sr lies on a 7-fold site of Hf, with 7 O at 2.27 to 2.46 Å."}, "primitive_cell_Å": ["5.1136 0.0000 -0.0068", "0.0000 5.1816 0.0000", "-0.8647 0.0000 5.2237"], "supercell_matrix": [[-1, 2, -1], [1, 2, 1], [2, -1, -1]], "nearest_image_Å": 12.4}, "run_times": ["r²SCAN relaxation in VASP, with core levels and a triplet's single point, 3 runs (144 atoms): 564 to 1,157 s each on 16 vCPUs (AMD EPYC, Intel Xeon).", "r²SCAN relaxation of the perfect cell in VASP, with core levels and Bader charges (144 atoms): 341 s on 16 vCPUs (AMD EPYC).", "r²SCAN single point in VASP, and its Bader charges in critic2, 4 runs (144 atoms): 274 to 348 s each on 16 vCPUs (AMD EPYC).", "r²SCAN single points without a core hole and with each, in VASP, from a semilocal warm-up, 4 runs (144 atoms): 305 to 891 s each on 16 vCPUs (AMD EPYC, Intel Xeon).", "HSE06 single point without a core hole, in VASP, from a semilocal warm-up, 4 runs (144 atoms): 1,096 to 1,866 s each on 16 vCPUs (AMD EPYC, Intel Xeon).", "HSE06 single point with a core hole, in VASP, from a semilocal warm-up, 7 runs (144 atoms): 1,254 to 2,631 s each on 16 vCPUs (AMD EPYC, Intel Xeon).", "PBEsol single points without a core hole and with each, in VASP, from a semilocal warm-up, 4 runs (144 atoms): 185 to 607 s each on 16 vCPUs (AMD EPYC, Intel Xeon).", "PBEsol single point without a core hole, in VASP, from a semilocal warm-up (144 atoms): 222 s on 16 vCPUs (AMD EPYC)."]}